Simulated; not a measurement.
{"formula": "BaMgMoF7", "space_group": "P2_1/c", "property": "electric field gradients and quadrupole couplings", "method": {"name": "r²SCAN+U (U = 2.7 eV on Mo)", "program": "dft", "known_error": "In our tests on 74 crystals, none a known magnet or with a U, 83 quadrupole couplings lay typically 10% from the measured ones, but small ones can be far off, and in four salts with nearly degenerate d orbitals Fe's Mössbauer splittings were mostly 1.6 to 3 times too large."}, "notes": ["The gradients are for atoms at rest. Vzz is the tensor's principal value of largest size. A coupling is the size of eQVzz/h, for the isotope's tabulated quadrupole moment Q (Stone, IAEA, INDC(NDS)-0833, 2021). A site's number counts its element's sites in the structure's order.", "The gradients are those of the magnetic state, whose order, uneven filling of the orbitals or slight distortion can give a site a gradient or an asymmetry that the structure's symmetry forbids. Where it makes a site's atoms differ, the largest is given. An NQR line leaves out the hyperfine field of that order, which would split it.", "The remaining notes are on the crystal's structure and ground state.", "The gap in r²SCAN+U may be too narrow, but a U on Mo or W can also open a gap in a crystal that is really a metal.", "r²SCAN+U can choose the wrong magnetic order, or give one to a crystal that really has none."], "caution": "Some of these results are doubtful; see the notes after them.", "values": {"sites": {"Ba": {"Vzz_1e21_V_per_m2": 4.95, "asymmetry": 0.95, "isotope": "137Ba", "quadrupole_coupling_size_MHz": 28.3, "highest_NQR_line_MHz": 16.1}, "Mg": {"Vzz_1e21_V_per_m2": -1.1, "asymmetry": 0.3, "Vzz_axis": "towards a neighbouring F", "isotope": "25Mg", "quadrupole_coupling_size_MHz": 5.31, "highest_NQR_line_MHz": 1.56}, "Mo": {"Vzz_1e21_V_per_m2": -1.9, "asymmetry": 0.92, "isotope": "95Mo", "quadrupole_coupling_size_MHz": 1.01, "highest_NQR_line_MHz": 0.27}, "F1": {"Vzz_1e21_V_per_m2": 5.85, "asymmetry": 0.33}, "F2": {"Vzz_1e21_V_per_m2": -2.53, "asymmetry": 0.92}, "F3": {"Vzz_1e21_V_per_m2": 7.81, "asymmetry": 0.52}, "F4": {"Vzz_1e21_V_per_m2": 6.84, "asymmetry": 0.07}, "F5": {"Vzz_1e21_V_per_m2": 7.66, "asymmetry": 0.54}, "F6": {"Vzz_1e21_V_per_m2": 7.79, "asymmetry": 0.39}, "F7": {"Vzz_1e21_V_per_m2": 5.63, "asymmetry": 0.6}}}, "structure": {"cell": {"a": 5.609, "b": 10.058, "c": 9.766, "beta": 92.7}, "sites": [["Ba", "4e", 0.2355, 0.174, 0.004], ["Mg", "4e", 0.1866, 0.6095, 0.8089], ["Mo", "4e", 0.3065, 0.6103, 0.1829], ["F", "4e", 0.0128, 0.7172, 0.2473], ["F", "4e", 0.1014, 0.5394, 0.6318], ["F", "4e", 0.1277, 0.061, 0.6232], ["F", "4e", 0.2432, 0.698, 0.9908], ["F", "4e", 0.3684, 0.0437, 0.3764], ["F", "4e", 0.394, 0.5408, 0.3738], ["F", "4e", 0.4732, 0.7142, 0.7461]], "relaxed_in": "r²SCAN+U (U = 2.7 eV on Mo)", "starting_structure": "a calculated one from the Materials Project"}, "ground_state": {"method": "r²SCAN+U", "program": "dft", "energy_above_hull_meV_per_atom": 0, "magnetic_order": "antiferromagnetic", "kind_of_order_is_decided_in_this_method": false}, "notes_on_the_results": {"notes": ["Where the asymmetry is near 1, Vzz's sign and axis say little.", "The remaining notes are on the crystal's structure and ground state.", "The magnetic order is undecided, since the lowest states are too close to rank with confidence.", "The gap depends on the order: in r²SCAN+U and on the same k-points, another state, with a net moment of 1.5 μB per formula unit, has a gap that is 0.06 eV narrower."]}, "run_times": {"this_property": ["r²SCAN+U single point with electric field gradients (40 atoms, 72 k-points, spin-polarised): 1.9 min on 16 vCPUs (AMD EPYC)."]}}